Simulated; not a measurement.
{"formula": "SnCl2", "space_group": "Pnma", "property": "relaxed structure and ground state", "method": {"name": "PBE+D3", "program": "dft", "in_general": "The crystal is relaxed with density functional theory in a plane-wave PAW code, using PBE+D3, with spin. That is PBE, a GGA functional, with the D3(BJ) correction for dispersion forces. DFT starts from a learned potential's guess (PET-MAD or PET-OMat) where that lies near the starting structure, and from the starting structure too where the guess goes far. A few collinear magnetic orders are tried wherever a moment survives, and the relaxation keeps the starting symmetry unless such an order lowers it. All this is at 0 K, for perfectly ordered crystals, without zero-point energy, spin–orbit coupling or a Hubbard U."}, "values": {"volume_Å3_per_atom": 26.1, "density_g_per_cm3": 4.02, "formation_energy_eV_per_atom": -1.152, "band_gap_eV": 3.08, "least_direct_gap_eV": 3.31, "magnetic_order": "none"}, "structure": {"cell": {"a": 7.737, "b": 4.378, "c": 9.247}, "sites": [["Sn", "4c", 0.2317, 0.25, 0.075], ["Cl", "4c", 0.0185, 0.25, 0.8459], ["Cl", "4c", 0.1429, 0.25, 0.4202]], "relaxed_in": "PBE+D3", "starting_structure": "a measured one from the Crystallography Open Database", "before_relaxation": {"space_group": "Pnma", "cell": {"a": 7.793, "b": 4.43, "c": 9.207}, "sites": [["Sn", "4c", 0.231, 0.25, 0.074], ["Cl", "4c", 0.022, 0.25, 0.845], ["Cl", "4c", 0.144, 0.25, 0.425]]}}, "measured": ["Measured at an unlisted temperature: a = 7.793 Å, b = 4.430 Å and c = 9.207 Å (Acta Crystallographica 14, 1002, 1961; COD 2310517). The relaxed volume is 1.5% smaller. In the measured cell, the relaxed fractional coordinates put every atom within 0.05 Å of its measured place."], "notes_on_the_results": {"notes": ["Relaxed SnCl₂: space group Pnma, 12 atoms in the primitive cell, 26.10 Å³ per atom, 4.02 g/cm³", "Neighbours: Sn has 7 Cl at 2.68 to 3.27 Å [2 more Cl at 3.85 Å]. Cl1 has 3 Sn (1 at 2.68 and 2 at 3.01 Å). Cl2 has 4 Sn (2 at 2.79, 1 at 3.18 and 1 at 3.27 Å, the nearest two 103° apart).", "The strongest bonds, judged by their lengths, form layers, and the shortest contact between those is Sn–Cl at 3.27 Å.", "Formation energy: −1.152 eV per atom, from white Sn (space group I4_1/amd; PBE+D3 puts this form 49 meV per atom lower than grey Sn) and Cl₂ molecules.", "Magnetism: no moments survive from a start with parallel spins.", "Band gap (PBE+D3): 3.08 eV, indirect, from a point near k = (0, 0.38, 0) to the zone-boundary point k = (0.5, 0, 0.5). The least direct gap is 3.31 eV, at a point near k = (0.43, 0, 0.25). Here k is in the reciprocal axes of the conventional cell."]}, "run_times": {"this_calculation": ["PBE+D3 single point (12 atoms, 36 k-points, spin-polarised): 8 s on 4 vCPUs (AMD EPYC).", "PBE+D3 relaxation (12 atoms, 36 k-points, 10 steps): 36 s on 4 vCPUs (AMD EPYC).", "PBE+D3 relaxation (12 atoms, 126 k-points, 2 steps): 4 s on 16 vCPUs (AMD EPYC).", "PBE+D3 single point with band energies, 3 runs (12 atoms, 36 k-points): from 5 s (bands at 17 k-points) to 11 s (bands at 69 k-points) on 4 vCPUs (AMD EPYC), summing to 22 s.", "s-dftd3, D3 dispersion energies at several volumes (12 atoms): 1 s on 4 vCPUs (AMD EPYC).", "Together these used 5.5 vCPU-minutes."]}}